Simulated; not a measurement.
{"formula": "Pd7Bi2Te2", "space_group": "C2/m", "property": "plasma frequency and Fermi velocity", "method": {"name": "r²SCAN", "program": "The DFT code and BoltzTraP2 26.3.1", "known_error": "In our tests on 28 metals, its plasma frequencies missed the measured ones by 13% in the median and were mostly too high, most of all in the magnets Fe and FeSn, at 1.7 and 2.6 times the measured."}, "notes": ["BoltzTraP2 interpolated the bands from 748 irreducible k-points. The sums over the Fermi surface are at 300 K, without spin–orbit coupling. The plasma frequency is Drude's, unscreened. All electrons are taken to have one mean free path λ, which isn't calculated. Correlations that make electrons heavier are left out."], "structure": {"cell": {"a": 9.452, "b": 9.659, "c": 5.193, "beta": 112.9}, "sites": [["Pd", "2a", 0, 0, 0], ["Pd", "4i", 0.3343, 0, 0.4984], ["Pd", "8j", 0.1678, 0.2466, 0.1787], ["Bi", "4h", 0, 0.2515, 0.5], ["Te", "4i", 0.2664, 0, 0.9605]], "relaxed_in": "r²SCAN", "starting_structure": "a calculated one from the Alexandria database"}, "values": {"plasma_frequency_eV": 3.56, "rms_fermi_velocity_1e5_m_per_s": 5.97, "resistivity_times_mean_free_path_1e-16_ohm_m2": 24.3, "lowest_plasma_frequency_eV": 3.19, "highest_plasma_frequency_eV": 3.93, "resistivity_times_mean_free_path_along_best_axis_1e-16_ohm_m2": 21.2, "resistivity_times_mean_free_path_along_worst_axis_1e-16_ohm_m2": 28.1}, "ground_state": {"method": "r²SCAN", "program": "dft", "energy_above_hull_meV_per_atom": 70, "magnetic_order": "none"}, "notes_on_the_results": {"notes": ["The plasma frequency is 3.93 eV along b, 3.53 at 20° from c and 3.19 at 20° from the normal to the bc plane, with a root mean square of 3.56. On their own k-mesh, these sums have 0.27 states per eV and atom at the Fermi level.", "The resistivity times λ is 21.2 × 10⁻¹⁶ Ω m² along b, 24.5 at 2° from c and 28.1 at 2° from the normal to the bc plane, with a harmonic mean of 24.3."]}, "run_times": {"this_property": ["r²SCAN single point with band energies, 5 runs (11 atoms, 192 k-points): from 15 s (bands at 276 k-points) to 33 s (bands at 748 k-points) on 16 vCPUs, summing to 1.9 min.", "BoltzTraP2, band interpolation and Boltzmann transport, 3 runs (11 atoms): from 4 s (6 bands, 108 irreducible k-points) to 8 s (7 bands, 748 irreducible k-points) on 4 vCPUs (Intel Xeon), summing to 17 s.", "Together these used 32 vCPU-minutes."]}}